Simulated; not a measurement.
{"formula": "CsMn(CN)3", "space_group": "Fm-3m", "property": "infrared spectrum", "method": {"name": "r²SCAN+U (U = 1.7 eV on Mn), from the harmonic vibrations at Γ and the Born charges, with those charges from Berry phases, and with the electronic permittivity in HSE06", "program": "dft", "known_error": "In our tests of r²SCAN on 200 measured infrared and Raman lines of 41 crystals, half of the frequencies were within 1.6% and nine in ten within 7%, soft ones worst, but no intensity was compared with a measurement; none of those tests was on a magnet or was in r²SCAN+U."}, "notes": ["By symmetry, the optical modes are 7Ag + 4B1g + 5B2g + 5B3g, seen in Raman spectra alone; 6B1u + 8B2u + 8B3u, seen in infrared spectra alone; and 2Au, seen in neither.", "Only a few kinds of bond are examined in naming a mode's motion, so it may also stretch others.", "The magnetic order has less symmetry than the atoms, and the modes are averaged over its domains, so any splitting that it causes is left out.", "The lines are at their harmonic, transverse frequencies. Stability away from Γ wasn't calculated. Intensities are areas, averaged over directions and for a mole of the formula as it's written. A relative one has the largest as 100, and is null where symmetry forbids the line. Brackets give the direction of the field that is absorbed. Only the main shares of the kinetic energy are given.", "HSE06, or a U, can also open a gap in a crystal that is really a metal, and an insulator's response then doesn't apply to it.", "The remaining notes are on the crystal's structure and ground state.", "Without a U, r²SCAN can turn an insulating salt or complex with moments into a metal.", "r²SCAN can give a metal moments that are too large, or that the real one lacks, and can choose the wrong order."], "caution": "Some of these results are doubtful; see the notes after them.", "values": {"infrared_active_lines": 22, "strongest_line_cm-1": 2034, "its_intensity_km_per_mol": 3844, "total_intensity_km_per_mol": 11839, "highest_polar_longitudinal_frequency_cm-1": 2111, "lines": [{"frequency_cm-1": 48, "symmetry": "B3g", "relative_intensity": null, "raman_active": true, "kinetic_energy": "Cs 100%"}, {"frequency_cm-1": 48, "symmetry": "Ag", "relative_intensity": null, "raman_active": true, "kinetic_energy": "Cs 100%"}, {"frequency_cm-1": 49, "symmetry": "B2g", "relative_intensity": null, "raman_active": true, "kinetic_energy": "Cs 100%"}, {"frequency_cm-1": 60, "symmetry": "B2u (∥ b)", "relative_intensity": 0, "raman_active": false, "kinetic_energy": "Cs 50%, Mn 21%, N 16%"}, {"frequency_cm-1": 61, "symmetry": "B1u (∥ c)", "relative_intensity": 0, "raman_active": false, "kinetic_energy": "Cs 50%, Mn 21%, N 16%"}, {"frequency_cm-1": 61, "symmetry": "B3u (∥ a)", "relative_intensity": 0, "raman_active": false, "kinetic_energy": "Cs 50%, Mn 22%, N 16%"}, {"frequency_cm-1": 86, "symmetry": "B1g", "relative_intensity": null, "raman_active": true, "kinetic_energy": "N 73%, C 27%", "motion": "shifts CN groups"}, {"frequency_cm-1": 88, "symmetry": "B3g", "relative_intensity": null, "raman_active": true, "kinetic_energy": "N 72%, C 28%", "motion": "shifts CN groups"}, {"frequency_cm-1": 90, "symmetry": "B2g", "relative_intensity": null, "raman_active": true, "kinetic_energy": "N 72%, C 28%", "motion": "shifts CN groups"}, {"frequency_cm-1": 239, "symmetry": "B2u (∥ b)", "relative_intensity": 0, "raman_active": false, "kinetic_energy": "N 81%, C 19%", "motion": "shifts CN groups"}, {"frequency_cm-1": 252, "symmetry": "B3u (∥ a)", "relative_intensity": 6, "raman_active": false, "kinetic_energy": "Mn 48%, N 41%"}, {"frequency_cm-1": 256, "symmetry": "B3u (∥ a)", "relative_intensity": 0, "raman_active": false, "kinetic_energy": "N 64%, Mn 22%", "motion": "shifts CN groups"}, {"frequency_cm-1": 258, "symmetry": "Au", "relative_intensity": null, "raman_active": false, "kinetic_energy": "N 80%, C 20%", "motion": "shifts CN groups"}, {"frequency_cm-1": 260, "symmetry": "B1u (∥ c)", "relative_intensity": 3, "raman_active": false, "kinetic_energy": "Mn 66%, N 28%"}, {"frequency_cm-1": 261, "symmetry": "B2u (∥ b)", "relative_intensity": 5, "raman_active": false, "kinetic_energy": "Mn 70%, N 24%"}, {"frequency_cm-1": 303, "symmetry": "B3g", "relative_intensity": null, "raman_active": true, "kinetic_energy": "N 82%, C 18%", "motion": "shifts CN groups"}, {"frequency_cm-1": 308, "symmetry": "Ag", "relative_intensity": null, "raman_active": true, "kinetic_energy": "N 82%, C 18%", "motion": "shifts CN groups"}, {"frequency_cm-1": 309, "symmetry": "B2g", "relative_intensity": null, "raman_active": true, "kinetic_energy": "N 82%, C 18%", "motion": "shifts CN groups"}, {"frequency_cm-1": 335, "symmetry": "B2u (∥ b)", "relative_intensity": 5, "raman_active": false, "kinetic_energy": "N 50%, Mn 33%, C 16%", "motion": "shifts CN groups"}, {"frequency_cm-1": 356, "symmetry": "B3u (∥ a)", "relative_intensity": 4, "raman_active": false, "kinetic_energy": "N 49%, Mn 30%, C 21%", "motion": "shifts CN groups"}, {"frequency_cm-1": 358, "symmetry": "B1u (∥ c)", "relative_intensity": 2, "raman_active": false, "kinetic_energy": "N 47%, Mn 33%, C 21%", "motion": "shifts CN groups"}, {"frequency_cm-1": 360, "symmetry": "B2g", "relative_intensity": null, "raman_active": true, "kinetic_energy": "C 72%, N 28%", "motion": "turns CN groups"}, {"frequency_cm-1": 361, "symmetry": "B1g", "relative_intensity": null, "raman_active": true, "kinetic_energy": "C 73%, N 27%", "motion": "turns CN groups"}, {"frequency_cm-1": 361, "symmetry": "B3g", "relative_intensity": null, "raman_active": true, "kinetic_energy": "C 72%, N 28%", "motion": "turns CN groups"}, {"frequency_cm-1": 502, "symmetry": "Au", "relative_intensity": null, "raman_active": false, "kinetic_energy": "C 80%, N 20%", "motion": "turns CN groups"}, {"frequency_cm-1": 504, "symmetry": "B2u (∥ b)", "relative_intensity": 0, "raman_active": false, "kinetic_energy": "C 81%, N 19%", "motion": "turns CN groups"}, {"frequency_cm-1": 507, "symmetry": "B3u (∥ a)", "relative_intensity": 0, "raman_active": false, "kinetic_energy": "C 79%, N 21%", "motion": "turns CN groups"}, {"frequency_cm-1": 514, "symmetry": "Ag", "relative_intensity": null, "raman_active": true, "kinetic_energy": "N 53%, C 47%", "motion": "shifts CN groups"}, {"frequency_cm-1": 528, "symmetry": "B1u (∥ c)", "relative_intensity": 2, "raman_active": false, "kinetic_energy": "C 42%, N 36%, Mn 23%", "motion": "stretches Mn–N"}, {"frequency_cm-1": 529, "symmetry": "B2g", "relative_intensity": null, "raman_active": true, "kinetic_energy": "C 82%, N 18%", "motion": "turns CN groups"}, {"frequency_cm-1": 530, "symmetry": "B1g", "relative_intensity": null, "raman_active": true, "kinetic_energy": "N 54%, C 46%", "motion": "shifts CN groups"}, {"frequency_cm-1": 535, "symmetry": "Ag", "relative_intensity": null, "raman_active": true, "kinetic_energy": "C 70%, N 30%", "motion": "turns CN groups"}, {"frequency_cm-1": 535, "symmetry": "B2u (∥ b)", "relative_intensity": 4, "raman_active": false, "kinetic_energy": "C 50%, N 34%, Mn 16%"}, {"frequency_cm-1": 536, "symmetry": "B3g", "relative_intensity": null, "raman_active": true, "kinetic_energy": "C 82%, N 18%", "motion": "turns CN groups"}, {"frequency_cm-1": 538, "symmetry": "Ag", "relative_intensity": null, "raman_active": true, "kinetic_energy": "C 58%, N 42%", "motion": "shifts CN groups"}, {"frequency_cm-1": 542, "symmetry": "B3u (∥ a)", "relative_intensity": 5, "raman_active": false, "kinetic_energy": "C 47%, N 34%, Mn 19%"}, {"frequency_cm-1": 613, "symmetry": "B1u (∥ c)", "relative_intensity": 4, "raman_active": false, "kinetic_energy": "C 53%, Mn 36%"}, {"frequency_cm-1": 618, "symmetry": "B3u (∥ a)", "relative_intensity": 4, "raman_active": false, "kinetic_energy": "C 48%, Mn 39%"}, {"frequency_cm-1": 622, "symmetry": "B2u (∥ b)", "relative_intensity": 4, "raman_active": false, "kinetic_energy": "C 49%, Mn 38%"}, {"frequency_cm-1": 2008, "symmetry": "B1g", "relative_intensity": null, "raman_active": true, "kinetic_energy": "C 54%, N 46%", "motion": "stretches C–N"}, {"frequency_cm-1": 2034, "symmetry": "B3u (∥ a)", "relative_intensity": 100, "raman_active": false, "kinetic_energy": "C 53%, N 47%", "motion": "stretches C–N"}, {"frequency_cm-1": 2037, "symmetry": "B2u (∥ b)", "relative_intensity": 94, "raman_active": false, "kinetic_energy": "C 53%, N 47%", "motion": "stretches C–N"}, {"frequency_cm-1": 2057, "symmetry": "B1u (∥ c)", "relative_intensity": 63, "raman_active": false, "kinetic_energy": "C 53%, N 47%", "motion": "stretches C–N"}, {"frequency_cm-1": 2069, "symmetry": "Ag", "relative_intensity": null, "raman_active": true, "kinetic_energy": "C 53%, N 47%", "motion": "stretches C–N"}, {"frequency_cm-1": 2150, "symmetry": "Ag", "relative_intensity": null, "raman_active": true, "kinetic_energy": "C 53%, N 47%", "motion": "stretches C–N"}]}, "structure": {"cell": {"a": 10.053}, "sites": [["Cs", "8c", 0.25, 0.25, 0.25], ["Mn", "4a", 0, 0, 0], ["Mn", "4b", 0.5, 0.5, 0.5], ["C", "24e", 0.1902, 0, 0], ["N", "24e", 0.3071, 0, 0]], "relaxed_in": "r²SCAN", "starting_structure": "a measured one from the Crystallography Open Database"}, "ground_state": {"method": "r²SCAN", "program": "dft", "energy_above_hull_meV_per_atom": 95, "magnetic_order": "ferromagnetic"}, "notes_on_the_results": {"notes": ["In r²SCAN the gap is under 0.3 eV, so the crystal was relaxed again in r²SCAN+U, with a U of 1.7 eV on Mn. These results are for that crystal, and the structure that is given is the one from which it began. The new cell is 1.2% larger, with the space group Immm, and its gap on the k-mesh is 0.77 eV. Any axes, sites and symmetries in these results are that group's. In our tests HSE06's electronic permittivity was 5% below the measured one in MnO, and 7 to 25% below PBEsol+U's in four oxides.", "The second strongest line, at 2037 cm⁻¹, is 94% as strong as the strongest, so a small error could make them change places.", "The Born charges, as means over directions and each element's atoms, are 1.35 for Cs, −0.33 for Mn, 1.76 for C and −2.10 for N. A line's dipole needn't follow from the mean Born charges, since their principal values run from −5.90 to 5.49 for Mn, from 0.32 to 4.78 for C and from −5.27 to −0.48 for N. A flat surface's strongest phonon polariton, at which the permittivity is −1, lies at 2098 cm⁻¹.", "The crystal has no gap in r²SCAN, and a separate run found one of 1.53 eV in HSE06.", "The remaining notes are on the crystal's structure and ground state.", "Its volume ends 15% smaller than in the measured structure from which it began, which is beyond the usual error.", "An atom of Mn has a shortest bond of 1.94 Å, against 2.19 in the starting structure. So it may have ended in a lower spin state than the real crystal's, and then the structure, moments and gap aren't the real one's."]}, "run_times": {"this_property": ["r²SCAN+U single point, 6 runs (16 atoms, spin-polarised): from 11 s (3×3×3 k-mesh, light settings) to 35 s (48 k-points) on 4 vCPUs (Intel Xeon), summing to 2.5 min.", "r²SCAN+U single point (16 atoms, 192 k-points, spin-polarised): 35 s on 16 vCPUs (Intel Xeon).", "r²SCAN+U search for the lowest filling of the orbitals, 3 runs (16 atoms, 2×2×2 k-mesh, spin-polarised, light settings): 13 s to 6.1 min each on 4 vCPUs (Intel Xeon), summing to 10 min.", "r²SCAN+U relaxation, 3 runs (16 atoms, spin-polarised): from 19 s (144 k-points, 2 steps) to 42 s (75 k-points, 8 steps) on 16 vCPUs (Intel Xeon), summing to 98 s.", "r²SCAN+U single point with band energies, 2 runs (16 atoms, 144 k-points, spin-polarised): 24 s (bands at 26 k-points) and 38 s (bands at 147 k-points) on 16 vCPUs (Intel Xeon).", "r²SCAN+U finite-difference Γ-point phonons with their ground state, 2 runs (16 atoms, spin-polarised): 11 min (96 k-points) and 37 min (7×7×7 k-mesh) on 16 vCPUs (Intel Xeon).", "r²SCAN+U single point with Berry-phase polarisation, 30 runs (16 atoms, 6×6×6 k-mesh, spin-polarised): 25 s to 2.2 min each on 16 vCPUs, summing to 36 min.", "HSE06 single point (16 atoms, 3×3×3 k-mesh, spin-polarised): 4.1 min on 16 vCPUs (AMD EPYC).", "HSE06 DFPT permittivity and Born charges with their ground state (16 atoms, 3×3×3 k-mesh, further k-points of its own for the field's response, spin-polarised): 32 min on 32 vCPUs (Intel Xeon).", "Together these used 42 vCPU-hours."]}}